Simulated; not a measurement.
{"formula": "HgPuO4", "space_group": "P2_1/c", "property": "magnetic ground state among collinear orders", "method": {"name": "r²SCAN+U (U = 1 eV on Pu)", "program": "dft", "known_error": "Our tests don't give its error for the magnetic order of a compound of Np or Pu, and it can choose the wrong order, or give one to a crystal that really has none."}, "notes": ["The moments are spins alone, and a site's is that within a sphere whose radius is about 0.4 of its atom's shortest bond.", "A label such as O1 counts that element's sites, in the structure's order.", "The values with spin–orbit coupling rest on a further run, with no atom moved and the spins started along c. All the others leave it out. A small change in an actinide's spin doesn't show that the coupling matters little.", "The moments on plutonium are the spins alone, without the orbital moment, which opposes the spin and is usually as large or larger. The real moments on plutonium, and their order, may be quite different, or they may vanish."], "caution": "Some of these results are doubtful; see the notes after them.", "structure": {"cell": {"a": 6.643, "b": 5.433, "c": 5.935, "beta": 111.84}, "sites": [["Hg", "2a", 0, 0, 0], ["Pu", "2d", 0.5, 0, 0.5], ["O", "4e", 0.1812, 0.1089, 0.3374], ["O", "4e", 0.4331, 0.7806, 0.8076]], "relaxed_in": "r²SCAN+U (U = 1 eV on Pu)", "starting_structure": "a calculated one from the Alexandria database"}, "values": {"magnetic_order": "ferromagnetic", "kind_of_order_is_decided_in_this_method": false, "net_moment_μB_per_formula_unit": 2.0, "magnetisation_T": 0.23, "site_moments_μB": {"Pu": 1.88, "O1": -0.09, "O2": -0.11}, "with_spin_orbit": {"sizes_of_spin_moments_μB": {"Pu": 1.7}, "net_spin_moment_μB_per_formula_unit": 1.86}, "without_it_on_the_same_k_points": {"sizes_of_spin_moments_μB": {"Pu": 1.88}, "net_spin_moment_μB_per_formula_unit": 2.0}, "list_of_orders": [{"order": "spins opposed in none of the Pu–Pu pairs at 4.02 Å, none at 5.43 Å and all at 6.64 Å", "energy_meV_per_magnetic_atom": -0.2}, {"order": "parallel spins", "energy_meV_per_magnetic_atom": 0}, {"order": "spins opposed in 1/4 of the Pu–Pu pairs at 4.02 Å, half at 5.43 Å and half at 6.64 Å", "energy_meV_per_magnetic_atom": 2.2}, {"order": "spins opposed in half of the Pu–Pu pairs at 4.02 Å, none at 5.43 Å and none at 6.64 Å", "energy_meV_per_magnetic_atom": 4.3}, {"order": "spins opposed in all of the Pu–Pu pairs at 4.02 Å, none at 5.43 Å and all at 6.64 Å", "energy_meV_per_magnetic_atom": 9.2}]}, "ground_state": {"method": "r²SCAN+U", "program": "dft", "energy_above_hull_meV_per_atom": 127}, "notes_on_the_results": {"notes": ["By their coarse meshes of k-points, the list's energies can be several meV off.", "The crystal's relaxation moved far from the starting structure.", "The magnetic order is undecided, since the lowest states are too close to rank with confidence. One of them has opposed spins and no net moment, and the values are for another. The pairs that O bridges at over 140° are Pu–O–Pu at 4.02 Å (145°).", "No state is clearly lower than this one, of those found from 12 collinear starts. The list's distances and energies, per Pu, are from rougher runs with fewer k-points, on the structure relaxed from parallel spins. With the full k-points, and relaxed only where that promised a gain, the best other state lies 0.1 meV per Pu lower. That is so slight that parallel spins are shown by convention. The gap depends on the order: in r²SCAN+U and on the same k-points, another state, with opposed spins and no net moment, has a gap that is 0.18 eV wider. The list leaves out further states, from +4.6 up.", "The electrons with a U may settle in several states, and this is the lowest that a search found in this cell."]}}